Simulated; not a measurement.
{"formula": "Ti4Cr3Mn5", "space_group": "Amm2", "property": "electric field gradients and quadrupole couplings", "method": {"name": "r²SCAN", "program": "dft", "known_error": "In our tests on 74 crystals, none a known magnet or with a U, 83 quadrupole couplings lay typically 10% from the measured ones, but small ones can be far off, and in four salts with nearly degenerate d orbitals Fe's Mössbauer splittings were mostly 1.6 to 3 times too large."}, "notes": ["The gradients are for atoms at rest. Vzz is the tensor's principal value of largest size. A coupling is the size of eQVzz/h, for the isotope's tabulated quadrupole moment Q (Stone, IAEA, INDC(NDS)-0833, 2021). A site's number counts its element's sites in the structure's order.", "The gradients are those of the magnetic state, whose order, uneven filling of the orbitals or slight distortion can give a site a gradient or an asymmetry that the structure's symmetry forbids. Where it makes a site's atoms differ, the largest is given. An NQR line leaves out the hyperfine field of that order, which would split it.", "The remaining notes are on the crystal's structure and ground state.", "r²SCAN puts the magnetic metals Cr, Fe and Co too low in energy beside many of their compounds, so one that has been made can seem unstable, most of all where that element is among its competing phases.", "r²SCAN can give a metal moments that are too large, or that the real one lacks, and can choose the wrong order."], "caution": "Some of these results are doubtful; see the notes after them.", "structure": {"cell": {"a": 7.775, "b": 5.026, "c": 8.526}, "sites": [["Ti", "4c", 0.1826, 0, 0], ["Ti", "4c", 0.314, 0, 0.32], ["Cr", "2a", 0, 0, 0.4829], ["Cr", "4c", 0.2502, 0, 0.6606], ["Mn", "2b", 0.5, 0, 0.8339], ["Mn", "4d", 0, 0.2463, 0.2464], ["Mn", "4e", 0.5, 0.2462, 0.0717]], "relaxed_in": "r²SCAN", "starting_structure": "a guess, made by putting other elements into another crystal's structure, and relaxing or resizing it with learned potentials"}, "values": {"sites": {"Ti1": {"Vzz_1e21_V_per_m2": -0.53, "asymmetry": 0.9, "isotope": "49Ti", "quadrupole_coupling_size_MHz": 3.15, "highest_NQR_line_MHz": 0.617}, "Ti2": {"Vzz_1e21_V_per_m2": -0.79, "asymmetry": 0.03, "isotope": "49Ti", "quadrupole_coupling_size_MHz": 4.7, "highest_NQR_line_MHz": 1.01}, "Cr1": {"Vzz_1e21_V_per_m2": -0.71, "asymmetry": 0.3, "isotope": "53Cr", "quadrupole_coupling_size_MHz": 2.57, "highest_NQR_line_MHz": 1.3}, "Cr2": {"Vzz_1e21_V_per_m2": -1.24, "asymmetry": 0.94, "isotope": "53Cr", "quadrupole_coupling_size_MHz": 4.49, "highest_NQR_line_MHz": 2.55}, "Mn1": {"Vzz_1e21_V_per_m2": -1.44, "asymmetry": 0.4, "Vzz_axis": "along c", "isotope": "55Mn", "quadrupole_coupling_size_MHz": 11.5, "highest_NQR_line_MHz": 3.33}, "Mn2": {"Vzz_1e21_V_per_m2": -2.13, "asymmetry": 0.4, "Vzz_axis": "towards a neighbouring Mn", "isotope": "55Mn", "quadrupole_coupling_size_MHz": 17.0, "highest_NQR_line_MHz": 4.95}, "Mn3": {"Vzz_1e21_V_per_m2": -1.9, "asymmetry": 0.32, "Vzz_axis": "towards a neighbouring Mn", "isotope": "55Mn", "quadrupole_coupling_size_MHz": 15.2, "highest_NQR_line_MHz": 4.46}}}, "ground_state": {"method": "r²SCAN", "program": "dft", "energy_above_hull_meV_per_atom": 37, "magnetic_order": "antiferromagnetic"}, "notes_on_the_results": {"notes": ["By Löwdin's projections, Mn1's d orbitals hold 5.80 electrons, and dxy + dx²−y² − (dxz + dyz)/2 − dz² is −0.06, with z along the axis of Vzz; Mn2's d orbitals hold 5.82 electrons, and dxy + dx²−y² − (dxz + dyz)/2 − dz² is −0.05, with z along the axis of Vzz; Mn3's d orbitals hold 5.81 electrons, and dxy + dx²−y² − (dxz + dyz)/2 − dz² is −0.04, with z along the axis of Vzz. These counts move charge from anions to cations, so they compare only between sites with like neighbours, and to about 0.03 electron. A positive imbalance makes Vzz more positive, but uneven p orbitals, which aren't counted, often outweigh it.", "At Ti1, Ti2, Cr1 and Cr2, a coarser mesh of k-points may change the gradient by up to a quarter, or by 0.04 × 10²¹ V/m² where it is small.", "Where the asymmetry is near 1, Vzz's sign and axis say little.", "The remaining notes are on the crystal's structure and ground state.", "Against the structure on which the magnetic orders were first compared, the lowest one's relaxation shifts atoms by up to 0.10 Å."]}, "run_times": {"this_property": ["r²SCAN single point with electric field gradients, 2 runs (24 atoms, spin-polarised): 2.1 min (280 k-points) and 4.3 min (540 k-points) on 16 vCPUs (AMD EPYC).", "r²SCAN single point (24 atoms, 280 k-points, spin-polarised): 2.4 min on 16 vCPUs (AMD EPYC).", "Together these used 2.3 vCPU-hours."]}}